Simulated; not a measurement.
{"formula": "La4Ir4Ge3", "space_group": "C2/c", "property": "Mössbauer parameters", "of": {"nucleus": "193Ir"}, "method": {"name": "r²SCAN", "program": "dft", "known_error": "These runs use's own PAW data, which differ from the ground state's."}, "notes": ["Spin–orbit coupling is left out, which can move the gradients at and beside Ir. In our tests it moved some heavy elements' by next to nothing, and Bi's in Bi₂Se₃ by over half."], "values": {"sites": {"Ir1": {"isomer_shift_mm_per_s": 0.74, "quadrupole_splitting_mm_per_s": 5.91, "Vzz_1e21_V_per_m2": 38.3, "asymmetry": 0.03, "Vzz_axis": "at 89° to its shortest bond (to Ge)"}, "Ir2": {"isomer_shift_mm_per_s": 0.78, "quadrupole_splitting_mm_per_s": 5.96, "Vzz_1e21_V_per_m2": 38.3, "asymmetry": 0.22, "Vzz_axis": "at 83° to its shortest bond (to Ge)"}}, "mean_isomer_shift_mm_per_s": 0.76}, "structure": {"cell": {"a": 21.131, "b": 5.978, "c": 8.144, "beta": 111.58}, "sites": [["La", "8f", 0.0687, 0.1472, 0.1747], ["La", "8f", 0.1712, 0.3924, 0.9088], ["Ir", "8f", 0.0596, 0.3543, 0.5248], ["Ir", "8f", 0.2165, 0.1441, 0.3246], ["Ge", "4e", 0, 0.6113, 0.25], ["Ge", "8f", 0.1751, 0.1267, 0.5773]], "relaxed_in": "r²SCAN", "starting_structure": "a guess, made by putting other elements into another crystal's structure, and relaxing or resizing it with learned potentials"}, "ground_state": {"method": "r²SCAN", "program": "dft", "energy_above_hull_meV_per_atom": 0, "magnetic_order": "none"}, "notes_on_the_results": {"notes": ["The parameters are for atoms at rest. Velocities are for the γ ray of 73 keV. The splitting has the sign of eQVzz, for the ground level's tabulated quadrupole moment Q of +751 mb (Stone, IAEA, INDC(NDS)-0833, 2021). A site's number counts its element's sites in the structure's order.", "By Löwdin's projections in the DFT code, Ir1's d orbitals hold 8.09 electrons, and dxy + dx²−y² − (dxz + dyz)/2 − dz² is −0.16, with z along the axis of Vzz; Ir2's d orbitals hold 8.08 electrons, and dxy + dx²−y² − (dxz + dyz)/2 − dz² is −0.17, with z along the axis of Vzz. These counts move charge from anions to cations, so they compare only between sites with like neighbours, and to about 0.03 electron. A positive imbalance makes Vzz more positive, but uneven p orbitals, which aren't counted, often outweigh it.", "The isomer shift is against Ir metal, from the density at the nucleus by a straight line that is fitted to the measured shifts of 7 sites. So few sites make the known error itself unsure, and five of them are complex ions, which we calculated in salts of our own choice."]}, "run_times": {"this_property": ["r²SCAN single point with electric field gradients (22 atoms, 384 k-points): 2.9 min on 16 vCPUs (Intel Xeon).", "r²SCAN single point with electric field gradients on a coarser k-mesh as a check (22 atoms, 200 k-points): 49 s on 16 vCPUs (Intel Xeon).", "r²SCAN single point (22 atoms, 200 k-points): 50 s on 16 vCPUs (AMD EPYC).", "Together these used 72 vCPU-minutes."]}}